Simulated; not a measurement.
{"formula": "La2Pd6Ge", "space_group": "R-3m", "property": "optical response and colour of a metal", "method": {"name": "r²SCAN", "program": "dft", "known_error": "In our tests on 21 metals, its reflectance near 633 nm missed the measured one by 4 percentage points in the median, but by 19 to 28 in copper, TiN and AuAl₂, and in an earlier test by 38 in VN."}, "notes": ["The spectrum is that of independent particles, without local fields or spin–orbit coupling. The free electrons' damping isn't calculated, but taken as 0.1 eV. The transitions between bands are smeared by 0.1 eV, and their lifetimes, which would smooth peaks and dips, are left out.", "A reflectance is a flat surface's at normal incidence, and the colour is that of its mirror reflection in daylight. They and ε are means over polarisations. The film is free-standing and has that mean ε, and the sunlight is AM1.5G. The sphere is far smaller than the wavelength, and a value for a range is a mean over photon energy.", "r²SCAN misplaces the f levels of La, so the transitions from or to them are unreliable.", "The lowest plasmon is taken as the first energy at which ε₁ rises through zero with an ε₂ under 2, or under 5 if that zero is sharp. The strongest peak of energy loss can lie far higher. Over 8 eV ε₁ often grazes zero, so the plasmon can be many eV wide, and another zero could have counted. Its energy hasn't been tested against measurement."], "caution": "The crystal's structure or ground state is in some doubt; see the notes after the results.", "structure": {"cell": {"a": 5.794, "c": 17.687}, "sites": [["La", "6c", 0, 0, 0.2666], ["Pd", "18h", 0.1622, 0.8378, 0.5639], ["Ge", "3a", 0, 0, 0]], "relaxed_in": "r²SCAN", "starting_structure": "a guess, made by putting other elements into another crystal's structure, and relaxing or resizing it with learned potentials"}, "values": {"unscreened_plasma_energy_of_free_electrons_eV": 3.79, "least_unscreened_plasma_energy_over_polarisations_eV": 3.22, "polarisation_of_plasmon_and_onset": "along c", "lowest_plasmon_eV": 10.76, "interband_onset_eV": null, "reflectance_percent": {"450 nm": 48, "550 nm": 51, "633 nm": 49, "650 nm": 49}, "permittivity_at_633_nm": {"ε1": 5.0, "ε2": 17}, "interband_ε2": {"0.5 eV": 65, "0.75 eV": 26, "1 eV": 21, "1.25 eV": 15, "1.5 eV": 14, "2 eV": 17, "3 eV": 14, "5 eV": 9.4}, "colour_CIELAB": {"L*": 76, "a*": -3, "b*": 2, "C*": 3}, "sunlight_absorbed_by_an_opaque_piece_percent": 47, "daylight_through_a_10_nm_film_percent": 25, "width_of_hyperbolic_range_eV": 0.0, "absorption_of_a_small_sphere_in_water_um2_per_um3": {"400 to 700 nm": 15, "700 to 1350 nm": 7.0}, "mean_interband_ε2_from_800_to_2500_nm": 23}, "ground_state": {"method": "r²SCAN", "program": "dft", "energy_above_hull_meV_per_atom": 3, "magnetic_order": "none"}, "notes_on_the_results": {"notes": ["The free electrons' plasma energy is 3.79 eV (3.2 across c and 4.7 along c). The plasmon is given for light polarised along c, where the crystal conducts best. That polarisation's ε₁ first rises through zero at 1.51 eV, but with an ε₂ of 15 that is too damped to count as a plasmon. The lowest zero that is sharp, or has little loss, is the plasmon at 10.76 eV.", "Up to 8 eV, the mean ε₂ of the transitions between bands has a local peak of 18 at 2.3 eV. For light polarised along c, the ε₂ of the transitions between bands is already over 1 at 0.3 eV, the lowest energy that is looked at, so no onset is given. A clear window, in which it stays under 1 just above the plasmon, is looked for only where the plasmon lies under 5 eV.", "At 633 nm, by axis, ε is 9.8 + 16i across c and −4.5 + 19i along c. Depending on the polarisation, it reflects 45% across c and 58% along c, a contrast of 13 points.", "Between 0.5 and 5 eV, a small sphere of it in water absorbs with its most prominent peak at 1.44 eV, where its cross-section for each volume is 8.9 μm² per μm³ and ε is −2.3 + 14i for the polarisation that absorbs most. By 5 eV that cross-section has risen further, to 55. The sphere's plasmon needs ε₁ near −3.5 and a small ε₂.", "From 1.75 eV to 3.23 eV, ε₁ is negative for one polarisation and positive for another, and that is the widest of several such stretches. But to count as hyperbolic it has to be larger in size than ε₂ in both, and no such range is 0.05 eV wide. Within that stretch it comes nearest at 2.34 eV, where ε is 6.8 + 20i across c and −4.4 + 13i along c.", "The remaining notes are on the crystal's structure and ground state.", "Learned potentials relaxed some other structures of this formula and put them higher, and DFT didn't calculate them, so one may still be lower."]}, "run_times": {"this_property": ["r²SCAN single point with independent-particle optics (9 atoms, 432 k-points, 177 bands, k·p interpolation between the k-points): 2.2 min on 4 vCPUs (AMD EPYC)."]}}